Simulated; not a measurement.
{"formula": "La2MgNi9", "space_group": "R3m", "property": "electric field gradients and quadrupole couplings", "method": {"name": "r²SCAN", "program": "our DFT code", "known_error": "In our tests on 74 crystals, none a known magnet or with a U, 83 quadrupole couplings lay typically 10% from the measured ones, but small ones can be far off, and in four salts with nearly degenerate d orbitals Fe's Mössbauer splittings were mostly 1.6 to 3 times too large."}, "notes": ["The gradients are for atoms at rest. Vzz is the tensor's principal value of largest size. A coupling is the size of eQVzz/h, for the isotope's tabulated quadrupole moment Q (Stone, IAEA, INDC(NDS)-0833, 2021). A site's number counts its element's sites in the structure's order.", "The gradients are those of the magnetic state, whose order, uneven filling of the orbitals or slight distortion can give a site a gradient or an asymmetry that the structure's symmetry forbids. Where it makes a site's atoms differ, the largest is given. An NQR line leaves out the hyperfine field of that order, which would split it."], "caution": "Some of these results are doubtful; see the notes after them.", "values": {"sites": {"La1": {"Vzz_1e21_V_per_m2": 6.38, "asymmetry": 0.0, "Vzz_axis": "along c", "isotope": "139La", "quadrupole_coupling_size_MHz": 31.8, "highest_NQR_line_MHz": 6.81}, "La2": {"Vzz_1e21_V_per_m2": 8.96, "asymmetry": 0.0, "Vzz_axis": "along c", "isotope": "139La", "quadrupole_coupling_size_MHz": 44.6, "highest_NQR_line_MHz": 9.57}, "Mg": {"Vzz_1e21_V_per_m2": 0.35, "asymmetry": 0.0, "isotope": "25Mg", "quadrupole_coupling_size_MHz": 1.67, "highest_NQR_line_MHz": 0.5}, "Ni1": {"Vzz_1e21_V_per_m2": -1.43, "asymmetry": 0.0, "isotope": "61Ni", "quadrupole_coupling_size_MHz": 5.59, "highest_NQR_line_MHz": 2.79}, "Ni2": {"Vzz_1e21_V_per_m2": -2.12, "asymmetry": 0.0, "isotope": "61Ni", "quadrupole_coupling_size_MHz": 8.29, "highest_NQR_line_MHz": 4.14}, "Ni3": {"Vzz_1e21_V_per_m2": -0.73, "asymmetry": 0.0, "isotope": "61Ni", "quadrupole_coupling_size_MHz": 2.85, "highest_NQR_line_MHz": 1.43}, "Ni4": {"Vzz_1e21_V_per_m2": -3.49, "asymmetry": 0.75, "isotope": "61Ni", "quadrupole_coupling_size_MHz": 13.7, "highest_NQR_line_MHz": 7.45}, "Ni5": {"Vzz_1e21_V_per_m2": -2.08, "asymmetry": 0.41, "isotope": "61Ni", "quadrupole_coupling_size_MHz": 8.14, "highest_NQR_line_MHz": 4.18}}}, "structure": {"cell": {"a": 4.972, "c": 24.035}, "sites": [["La", "3a", 0, 0, 0], ["La", "3a", 0, 0, 0.1464], ["Mg", "3a", 0, 0, 0.2805], ["Ni", "3a", 0, 0, 0.4742], ["Ni", "3a", 0, 0, 0.6404], ["Ni", "3a", 0, 0, 0.8084], ["Ni", "9b", 0.1659, 0.8341, 0.3928], ["Ni", "9b", 0.1661, 0.8339, 0.558]], "relaxed_in": "r²SCAN", "starting_structure": "a calculated one from the Materials Project"}, "ground_state": {"method": "r²SCAN", "program": "our DFT code", "energy_above_hull_meV_per_atom": 4, "magnetic_order": "ferromagnetic", "kind_of_order_is_decided_in_this_method": false}, "notes_on_the_results": {"notes": ["The gradient at Ni1, Ni2, Ni3, Ni4 and Ni5 is less sure than the known error says. In our repeats of gradients over 0.3 × 10²¹ V/m² that passed our other checks, our DFT code's and VASP's sizes differed by over a quarter at 17 of 48 sites of Ni and 12 of 44 of Ir, against 4% of all others.", "At Mg, Ni1, Ni2, Ni3, Ni4 and Ni5, a coarser mesh of k-points may change the gradient by up to a quarter, or by 0.04 × 10²¹ V/m² where it is small.", "The remaining notes are on the crystal's structure and ground state.", "The magnetic order is undecided, since the lowest states are too close to rank with confidence. DFT often gives a metal weak moments that the real one lacks, so this one's may not be real."]}, "run_times": {"this_property": ["Our DFT code, r²SCAN single point with electric field gradients, 2 runs (12 atoms, spin-polarised): 76 s (500 k-points) and 1.8 min (1,323 k-points) on 16 vCPUs (AMD EPYC)."]}}